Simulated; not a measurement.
{"material": "amorphous SiO₂/largely crystalline HfO₂ with an oxide layer of 75% Nb and 25% Al", "family": "dipole layers between amorphous silica and largely crystalline hafnia", "design": {"dopant": "Nb", "codopant": "Al", "share": 25}, "added_cations_1e14_per_cm2": {"Al": 1.81, "Nb": 5.44}, "method": "Learned potentials made this structure. NEP89 quenched the two films, and PET-MAD relaxed them, and then, with every mass set to 25 u, melted the middle of the stack at 5000 K, held it at 3200 K for 4.5 ps, cooled it to 1400 K in 9 ps and then to 100 K, and relaxed it. r²SCAN at 500 eV (PAW, Γ point, dipole correction) then relaxed it for up to 12 steps, towards 0.12 eV/Å. Atoms tagged 0 stayed where the potentials put them, and those tagged 2 moved as one body. The undoped stacks' and crystalline oxides' values were calculated beforehand in the DFT code, with the same PAW files. A threshold shift is the vacuum step of a blank, which is the same stack with a layer of HfO₂, less this stack's.", "check_against_measurements": "This method missed its check: for six elements, differences between mean shifts were 0.32 V off, where 0.25 was allowed and predicting no change gives 0.44. That supports a large change's direction, and not its size. The other quantities are unchecked. Measured with Al alone, in other stacks: +40 mV for each 10¹⁴/cm² (Suarez-Segovia et al., IEEE Electron Device Letters), and +0.12 V for 0.56 nm of its oxide (Zheng et al., IEEE Transactions on Electron Devices, 2022). No measured shift was compared for Nb.", "limits": "There is no silicon channel, gate metal or fixed charge, and the layer was put at the interface by hand. The potentials have no explicit long-range electrostatics. PET-MAD's energies favour large dipoles more than r²SCAN's do, so it probably exaggerates differences between layers. The slab's free faces can set its gap. The melt's height is fixed by an assumed volume for each oxide, which the added thickness mostly repeats.", "note": "This is one small glass. Its step scatters from glass to glass by 0.6 to 1.2 V, depending on the layer, so only the mean of many is a prediction. A state's shares are as the DFT code divides it among the atoms, and another division would give other shares.", "zero_of_the_shifts": "The blank only adds HfO₂ to HfO₂, which should shift nothing, yet its vacuum step lies 0.26 ± 0.05 V from that of the stack with no layer, for an unknown cause. So the zero of these shifts is unsure by about that much, and those from the blank were mostly more negative than the measured ones. This layer's mean shift is negative from the blank and positive from the stack with no layer, so the calculation doesn't show which way it moves a threshold.", "threshold_shift_of_all_cells_V": {"mean": -0.023, "standard_error": 0.067, "cells": 127, "mean_from_the_stack_with_no_layer": 0.238}, "r2SCAN": {"vacuum_step_hafnia_less_silica_eV": -0.629, "slab_gap_eV": 3.235, "highest_filled_state_shares": {"O": 0.95, "Si": 0.0, "Hf": 0.05, "Nb": 0.0, "Al": 0.0}, "lowest_empty_state_shares": {"O": 0.33, "Si": 0.01, "Hf": 0.02, "Nb": 0.64, "Al": 0.0}, "threshold_shift_V": -0.93, "largest_force_left_eV_per_angstrom": 0.114, "dopants": {"Al": {"effective_coordination_number": 4.22, "oxygen_bond_angstrom": 1.798, "share_of_its_oxygens_on_Si": 0.33, "share_of_its_oxygens_on_Hf": 0.56}, "Nb": {"effective_coordination_number": 4.44, "oxygen_bond_angstrom": 1.904, "share_of_its_oxygens_on_Si": 0.3, "share_of_its_oxygens_on_Hf": 0.43}}, "Si_O_Si_bridges": 43, "oxygens_on_one_Si": 10, "O_O_bonds": 0}, "structure_from_the_learned_potentials": {"cell_angstrom": [10.5, 10.5, 30.0], "elements": "O O Si O O O O Si Si O O Si O O O Si O O Si Si Si O O Si O O O Si O O Si Si O O O O O Si Si O O O Si Si O O Si O O Si O O O O O O O O O Si O Si Si O O O O Si Si O O Si O Hf O Hf O Hf Hf O O Hf Hf O O O O Hf O O O O O O O Hf O Hf O Hf O Hf O O Hf O O Hf O O O Hf O Hf O O O O O Hf O O O Hf O O O O Hf Hf O Hf Hf Hf O O O Hf O O O O O Hf Nb O O O Nb Nb O O O Nb O O Nb O Al O O O O O Nb Al O O O O", "tags": "01110100010100111001001000001100110001001010111011101010000110101111011111221112112122221122211211111212211122222222111112111212122112122221122211111111111111111111111111", "positions_angstrom": [[2.293, 9.936, 7.44], [7.782, 0.671, 10.454], [5.306, 7.19, 12.449], [3.276, 4.437, 11.284], [10.026, 10.475, 7.645], [9.49, 7.32, 12.172], [7.614, 9.796, 6.336], [3.198, 8.731, 6.845], [0.568, 2.601, 8.913], [2.637, 8.035, 14.814], [9.346, 1.275, 5.548], [4.302, 8.311, 14.89], [1.461, 1.271, 8.92], [9.196, 4.045, 5.679], [4.446, 2.143, 12.28], [6.31, 5.919, 10.078], [6.833, 6.919, 12.93], [6.15, 9.936, 8.492], [1.002, 10.329, 8.339], [9.471, 2.289, 13.965], [3.392, 6.002, 7.722], [3.493, 7.612, 7.998], [8.684, 5.125, 13.233], [0.441, 7.893, 6.045], [5.853, 1.203, 6.53], [0.282, 7.858, 7.687], [1.754, 5.787, 7.788], [6.083, 5.442, 6.987], [7.829, 6.075, 10.673], [5.086, 0.241, 10.659], [0.398, 6.431, 8.497], [9.341, 2.633, 6.469], [5.835, 4.493, 10.701], [3.596, 2.32, 9.882], [2.081, 8.043, 5.773], [0.166, 2.857, 7.371], [4.703, 9.292, 6.364], [3.064, 3.822, 9.765], [6.062, 10.117, 6.875], [10.09, 9.16, 5.464], [2.533, 0.375, 11.446], [6.029, 2.026, 8.991], [2.762, 5.292, 12.604], [9.2, 10.286, 6.24], [1.047, 9.413, 9.654], [1.466, 3.803, 9.508], [1.196, 9.995, 11.154], [9.614, 5.577, 7.901], [1.869, 5.356, 16.11], [3.877, 1.236, 11.097], [9.778, 2.377, 9.897], [6.267, 6.156, 8.43], [1.415, 6.108, 12.404], [4.55, 5.86, 6.52], [10.029, 0.912, 14.578], [10.116, 6.56, 5.533], [7.469, 5.895, 6.214], [5.995, 3.833, 6.991], [8.076, 2.392, 7.448], [6.327, 0.567, 9.675], [4.793, 8.462, 13.326], [9.087, 5.544, 6.325], [9.165, 1.367, 11.025], [3.85, 4.76, 8.691], [1.233, 8.602, 11.978], [2.578, 4.147, 13.695], [5.384, 7.108, 10.812], [0.494, 7.2, 11.625], [6.465, 2.39, 7.473], [8.918, 2.151, 12.44], [0.478, 6.668, 10.075], [8.205, 6.303, 12.259], [7.287, 5.24, 18.556], [8.243, 1.009, 20.304], [4.654, 0.516, 22.527], [8.146, 1.778, 24.106], [9.936, 9.956, 20.753], [1.139, 5.784, 20.375], [0.446, 0.372, 16.283], [6.392, 2.929, 24.534], [4.96, 6.996, 15.606], [6.589, 8.576, 19.332], [9.892, 4.364, 23.003], [5.681, 4.03, 13.656], [4.653, 5.766, 22.521], [9.898, 0.488, 24.48], [1.142, 0.522, 22.522], [4.648, 7.026, 24.103], [3.397, 2.716, 15.884], [7.996, 10.039, 18.932], [9.901, 8.179, 24.533], [8.149, 8.494, 22.719], [4.65, 8.493, 22.714], [6.395, 9.87, 20.925], [7.37, 5.399, 15.615], [4.646, 1.778, 24.106], [9.928, 0.76, 17.878], [4.611, 5.665, 20.346], [0.204, 8.793, 16.678], [6.354, 3.41, 18.91], [4.652, 9.282, 19.073], [1.143, 1.779, 24.104], [6.226, 7.041, 20.592], [1.142, 3.246, 22.713], [1.145, 7.029, 24.099], [2.897, 9.818, 20.905], [3.147, 1.844, 20.657], [10.3, 2.867, 18.352], [6.402, 0.488, 24.477], [4.645, 3.24, 22.711], [2.895, 5.736, 24.465], [9.898, 9.616, 23.006], [8.141, 5.772, 22.522], [2.894, 4.359, 23.0], [8.143, 3.245, 22.715], [1.137, 5.769, 22.519], [1.354, 9.89, 18.898], [2.807, 4.526, 20.942], [6.408, 4.477, 20.814], [9.912, 9.068, 18.919], [0.028, 3.54, 14.28], [2.896, 8.176, 24.531], [4.368, 3.923, 19.163], [4.68, 0.536, 20.345], [9.793, 5.005, 20.789], [6.396, 5.737, 24.479], [3.016, 6.936, 20.471], [6.396, 8.178, 24.536], [2.762, 8.481, 19.274], [6.401, 9.612, 23.008], [8.153, 0.521, 22.524], [1.295, 0.796, 20.391], [7.986, 5.889, 20.364], [6.394, 4.363, 23.005], [5.822, 3.91, 16.897], [9.893, 2.93, 24.533], [2.896, 0.487, 24.473], [8.147, 7.026, 24.107], [2.894, 2.928, 24.531], [4.147, 6.087, 12.87], [4.659, 1.21, 18.125], [1.148, 8.496, 22.709], [9.892, 5.738, 24.475], [2.899, 9.612, 23.006], [6.097, 6.285, 17.01], [2.421, 0.259, 16.244], [5.72, 1.598, 15.339], [0.685, 7.501, 19.468], [4.165, 0.911, 16.393], [6.359, 3.316, 15.187], [4.872, 6.43, 18.407], [10.09, 1.993, 20.372], [9.614, 4.292, 16.867], [1.861, 3.66, 15.425], [4.676, 9.639, 15.724], [6.286, 1.816, 20.262], [9.185, 5.018, 15.216], [0.816, 2.438, 16.468], [5.031, 3.753, 12.043], [2.501, 7.557, 17.479], [8.223, 2.593, 18.846], [1.654, 2.045, 18.824], [6.948, 7.826, 17.386], [8.548, 7.63, 19.568], [1.406, 7.362, 16.058], [2.741, 3.283, 19.577], [8.206, 2.886, 14.866], [1.25, 4.396, 18.951], [10.218, 6.554, 15.277], [10.321, 0.302, 11.436]]}, "structure_after_r2SCAN": {"cell_angstrom": [10.5, 10.5, 30.0], "elements": "O O Si O O O O Si Si O O Si O O O Si O O Si Si Si O O Si O O O Si O O Si Si O O O O O Si Si O O O Si Si O O Si O O Si O O O O O O O O O Si O Si Si O O O O Si Si O O Si O Hf O Hf O Hf Hf O O Hf Hf O O O O Hf O O O O O O O Hf O Hf O Hf O Hf O O Hf O O Hf O O O Hf O Hf O O O O O Hf O O O Hf O O O O Hf Hf O Hf Hf Hf O O O Hf O O O O O Hf Nb O O O Nb Nb O O O Nb O O Nb O Al O O O O O Nb Al O O O O", "tags": "01110100010100111001001000001100110001001010111011101010000110101111011111221112112122221122211211111212211122222222111112111212122112122221122211111111111111111111111111", "positions_angstrom": [[2.293, 9.936, 7.44], [7.774, 0.668, 10.439], [5.249, 7.285, 12.383], [3.277, 4.482, 11.262], [10.026, 10.475, 7.645], [9.445, 7.389, 12.129], [7.614, 9.796, 6.336], [3.198, 8.731, 6.845], [0.568, 2.601, 8.913], [2.573, 8.221, 14.657], [9.346, 1.275, 5.548], [4.234, 8.468, 14.751], [1.461, 1.271, 8.92], [9.196, 4.045, 5.679], [4.44, 2.166, 12.262], [6.28, 5.95, 10.064], [6.782, 7.03, 12.862], [6.15, 9.936, 8.492], [1.002, 10.329, 8.339], [9.444, 2.414, 13.878], [3.392, 6.002, 7.722], [3.493, 7.612, 7.998], [8.592, 5.174, 13.129], [0.441, 7.893, 6.045], [5.853, 1.203, 6.53], [0.282, 7.858, 7.687], [1.754, 5.787, 7.788], [6.083, 5.442, 6.987], [7.797, 6.146, 10.625], [5.068, 0.246, 10.646], [0.398, 6.431, 8.497], [9.341, 2.633, 6.469], [5.824, 4.519, 10.669], [3.586, 2.333, 9.88], [2.081, 8.043, 5.773], [0.166, 2.857, 7.371], [4.703, 9.292, 6.364], [3.053, 3.832, 9.761], [6.062, 10.117, 6.875], [10.09, 9.16, 5.464], [2.516, 0.396, 11.449], [6.029, 2.026, 8.991], [2.732, 5.352, 12.573], [9.2, 10.286, 6.24], [1.046, 9.421, 9.654], [1.458, 3.807, 9.511], [1.178, 10.015, 11.152], [9.614, 5.577, 7.901], [1.823, 5.533, 15.977], [3.866, 1.243, 11.093], [9.762, 2.381, 9.86], [6.267, 6.156, 8.43], [1.352, 6.115, 12.379], [4.55, 5.86, 6.52], [10.033, 1.034, 14.448], [10.116, 6.56, 5.533], [7.469, 5.895, 6.214], [5.995, 3.833, 6.991], [8.076, 2.392, 7.448], [6.319, 0.568, 9.675], [4.748, 8.605, 13.19], [9.087, 5.544, 6.325], [9.147, 1.39, 10.997], [3.85, 4.76, 8.691], [1.202, 8.624, 11.975], [2.575, 4.18, 13.635], [5.334, 7.139, 10.75], [0.454, 7.231, 11.611], [6.465, 2.39, 7.473], [8.882, 2.234, 12.362], [0.462, 6.681, 10.068], [8.146, 6.393, 12.203], [7.16, 5.376, 18.39], [8.053, 1.135, 20.126], [4.476, 0.682, 22.347], [7.968, 1.944, 23.926], [9.762, 10.096, 20.567], [0.97, 5.935, 20.188], [0.388, 0.502, 16.182], [6.214, 3.095, 24.355], [4.882, 7.144, 15.448], [6.4, 8.708, 19.149], [9.714, 4.53, 22.824], [5.624, 4.169, 13.567], [4.475, 5.932, 22.342], [9.72, 0.653, 24.3], [0.964, 0.687, 22.343], [4.47, 7.191, 23.924], [3.306, 2.853, 15.835], [7.813, 10.179, 18.744], [9.723, 8.345, 24.353], [7.971, 8.66, 22.54], [4.472, 8.659, 22.535], [6.236, 10.021, 20.735], [7.31, 5.515, 15.5], [4.468, 1.944, 23.926], [9.769, 0.898, 17.701], [4.44, 5.826, 20.171], [0.115, 8.928, 16.494], [6.187, 3.545, 18.769], [4.475, 9.459, 18.886], [0.965, 1.945, 23.925], [6.06, 7.197, 20.438], [0.964, 3.411, 22.534], [0.967, 7.195, 23.92], [2.722, 9.979, 20.727], [2.987, 2.002, 20.485], [10.128, 2.99, 18.2], [6.224, 0.654, 24.298], [4.467, 3.406, 22.532], [2.717, 5.902, 24.286], [9.72, 9.782, 22.827], [7.963, 5.937, 22.343], [2.716, 4.525, 22.821], [7.965, 3.41, 22.536], [0.959, 5.935, 22.34], [1.174, 10.044, 18.716], [2.637, 4.684, 20.764], [6.234, 4.636, 20.632], [9.727, 9.204, 18.745], [-0.008, 3.678, 14.151], [2.718, 8.342, 24.352], [4.196, 4.092, 18.98], [4.52, 0.706, 20.181], [9.625, 5.161, 20.609], [6.218, 5.902, 24.299], [2.843, 7.089, 20.274], [6.218, 8.344, 24.357], [2.587, 8.652, 19.108], [6.223, 9.777, 22.829], [7.976, 0.687, 22.345], [1.118, 0.94, 20.227], [7.82, 6.05, 20.2], [6.216, 4.529, 22.826], [5.697, 4.058, 16.744], [9.715, 3.096, 24.353], [2.718, 0.653, 24.294], [7.969, 7.192, 23.928], [2.716, 3.094, 24.351], [4.062, 6.222, 12.82], [4.621, 1.408, 18.004], [0.97, 8.662, 22.53], [9.714, 5.903, 24.296], [2.721, 9.778, 22.826], [6.014, 6.42, 16.858], [2.368, 0.416, 16.177], [5.644, 1.753, 15.197], [0.53, 7.638, 19.246], [4.111, 1.059, 16.279], [6.324, 3.452, 15.084], [4.784, 6.612, 18.251], [9.901, 2.134, 20.201], [9.555, 4.452, 16.745], [1.784, 3.809, 15.361], [4.618, 9.792, 15.588], [6.128, 1.984, 20.15], [9.131, 5.156, 15.089], [0.716, 2.573, 16.343], [4.994, 3.779, 11.988], [2.451, 7.749, 17.292], [8.038, 2.705, 18.645], [1.486, 2.182, 18.68], [6.881, 7.954, 17.213], [8.378, 7.786, 19.428], [1.343, 7.526, 15.897], [2.573, 3.436, 19.41], [8.178, 2.987, 14.786], [1.097, 4.533, 18.783], [10.154, 6.688, 15.099], [10.307, 0.333, 11.413]]}, "run_times": ["melt and quench of 2 cells with the learned potential PET-MAD, 64 runs (170 atoms): 2,141 to 6,332 s each on 4 vCPUs (AMD EPYC, Intel Xeon).", "r²SCAN relaxation, 128 runs (170 atoms): 119 to 1,205 s each on 16 vCPUs (AMD EPYC, Intel Xeon).", "HSE06 single point, 4 runs (170 atoms): 407 to 812 s each on 16 vCPUs (AMD EPYC)."]}